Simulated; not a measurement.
{"formula": "Rb2Mn3Se4", "space_group": "Ibam", "property": "dielectric response", "method": {"name": "r²SCAN+rVV10 finite displacements for the vibrations and the Born charges, by forces and Berry phases, and HSE06 perturbation theory for the electronic permittivity, at 0 K, in its magnetic order", "program": "dft", "known_error": "In our tests of this method on magnetic insulators in which HSE06 gave a value, most of them with a U, the electronic permittivity was typically 5% from the measured one (12 crystals, whose mean errors reached 10%), and the static one typically 7% (15, many measured at room temperature, whose mean errors reached 21%)."}, "notes": ["Perturbation theory here doesn't take r²SCAN with spin, so the electronic permittivity is HSE06's, on the same structure.", "The indices and the reflectance, at normal incidence, hold well below the gap and above the vibrations, and the polarisability is by Clausius and Mossotti's relation. A single permittivity is a mean over directions, and the single index and the reflectance follow from the mean electronic permittivity. The principal indices are listed lowest first, and the birefringence is their spread.", "Tensors have x along a and y in the plane of a and b, and a Born tensor is that of the atom at its site's listed position, with a row for each direction of the field. An element's sites are numbered in the structure's order.", "The listed frequencies are harmonic, at Γ and transverse, with each degenerate set given once. Stability away from Γ wasn't calculated.", "The remaining notes are on the crystal's structure and ground state.", "Without a U, the gap in r²SCAN+rVV10 of a compound with moments on an open d shell can be several times too narrow.", "r²SCAN+rVV10 can choose the wrong magnetic order, or give one to a crystal that really has none."], "values": {"static_permittivity": 7.63, "electronic_permittivity": 4.53, "ionic_permittivity": 3.1, "refractive_index": 2.13, "principal_refractive_indices": [2.034, 2.17, 2.179], "birefringence": 0.146, "reflectance_below_the_gap": 0.13, "electronic_polarisability_Å3_per_formula_unit": 31.4, "static_permittivity_tensor": [[8.07, 0, 0], [0, 7.65, 0], [0, 0, 7.18]], "electronic_permittivity_tensor": [[4.75, 0, 0], [0, 4.71, 0], [0, 0, 4.14]], "born_charges_e": [{"site": "Rb", "mean": 1.34, "tensor": [[1.19, 0.13, 0], [0.02, 1.19, 0], [0, 0, 1.64]]}, {"site": "Mn1", "mean": 1.53, "tensor": [[1.47, 0, 0], [0, 2.32, 0], [0, 0, 0.79]]}, {"site": "Mn2", "mean": 1.33, "tensor": [[1.83, 0, 0.36], [0, 1.36, 0], [0.04, 0, 0.81]]}, {"site": "Se", "mean": -1.72, "tensor": [[-1.88, -0.35, 0.17], [-0.37, -1.86, -0.28], [0.2, -0.25, -1.42]]}], "infrared_active_frequencies_cm-1": [53, 56, 65, 66, 74, 82, 86, 86, 95, 105, 143, 183, 190, 212, 213, 214, 241, 243, 251], "permittivity_that_each_adds": [0.0, 0.01, 0.02, 0.52, 0.41, 0.04, 0.06, 0.84, 0.02, 0.0, 0.04, 0.04, 0.0, 0.5, 0.48, 0.0, 0.0, 0.0, 0.11], "other_optical_frequencies_cm-1": [52, 54, 57, 61, 64, 73, 77, 78, 78, 82, 82, 87, 88, 94, 107, 118, 121, 127, 157, 170, 174, 178, 179, 182, 185, 191, 208, 218, 233, 234, 244, 254], "highest_polar_longitudinal_frequency_cm-1": 262}, "structure": {"cell": {"a": 5.946, "b": 11.679, "c": 14.033}, "sites": [["Rb", "8j", 0.2346, 0.3782, 0], ["Mn", "4a", 0, 0, 0.25], ["Mn", "8g", 0, 0.2601, 0.25], ["Se", "16k", 0.2309, 0.1308, 0.1451]], "relaxed_in": "r²SCAN+rVV10", "starting_structure": "a calculated one from the Materials Project"}, "ground_state": {"method": "r²SCAN+rVV10", "program": "dft", "energy_above_hull_meV_per_atom": 0, "magnetic_order": "antiferromagnetic"}, "notes_on_the_results": {"notes": ["Of the 3.10 that the ions add to the mean permittivity, 0.84 comes from the vibration at 86 cm⁻¹ (kinetic energy 69% Rb and 23% Se), 0.52 from that at 66 cm⁻¹ (71% Rb, 17% Se and 12% Mn) and 0.50 from that at 212 cm⁻¹ (58% Mn and 42% Se). The polar vibrations' mean frequency, weighted by what each adds and taken over inverse squares, is 94 cm⁻¹.", "The lowest optical vibration's kinetic energy is 54% Se, 30% Rb and 16% Mn, and the highest one's 70% Mn and 30% Se.", "The structure's symmetry forbids piezoelectricity.", "For comparison, the crystal was relaxed again and calculated wholly in PBEsol, with a U of 3.9 eV on Mn, without dispersion forces. Its volume there is 3.7% larger. Its gap on the k-mesh is then 2.25 eV. That gives a mean electronic permittivity of 4.91 and a static one of 9.39, with the lowest vibration at 46 cm⁻¹. That relaxation, and any run in PBEsol with phonons or Berry phases, count in this record's times, but not in its values."]}, "run_times": {"this_property": ["r²SCAN+rVV10 finite-difference Γ-point phonons with their ground state (18 atoms, 45 k-points, spin-polarised): 9.6 min on 16 vCPUs (AMD EPYC).", "r²SCAN+rVV10 single point with Berry-phase polarisation, 16 runs (18 atoms, 5×5×5 k-mesh, spin-polarised): 35 s to 2.1 min each on 16 vCPUs, summing to 26 min.", "HSE06 single point (18 atoms, 12 k-points, spin-polarised): 70 s on 16 vCPUs (AMD EPYC).", "HSE06 DFPT permittivity and Born charges with their ground state (18 atoms, 12 k-points, further k-points of its own for the field's response, spin-polarised): 6.9 min on 32 vCPUs (AMD EPYC).", "PBEsol+U single point, 2 runs (18 atoms, spin-polarised): 27 s (24 k-points) and 66 s (80 k-points) on 4 vCPUs (AMD EPYC).", "PBEsol+U relaxation (18 atoms, 24 k-points, spin-polarised, 5 steps): 19 s on 16 vCPUs (AMD EPYC).", "PBEsol+U single point with band energies, 3 runs (18 atoms, 80 k-points, spin-polarised): from 27 s (bands at 11 k-points) to 52 s (bands at 58 k-points) on 16 vCPUs, summing to 1.8 min.", "PBEsol+U DFPT Γ-point phonons, permittivity and Born charges with their ground state (18 atoms, 45 k-points, further k-points of its own for the field's response, spin-polarised): 4.0 min on 16 vCPUs (AMD EPYC).", "Together these used 15 vCPU-hours."]}}